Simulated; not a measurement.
{"formula": "LaNiPtAl2", "space_group": "P4/nmm", "property": "plasma frequency and Fermi velocity", "method": {"name": "r²SCAN", "program": "The DFT code and BoltzTraP2 26.3.1", "known_error": "In our tests on 28 metals, its plasma frequencies missed the measured ones by 13% in the median and were mostly too high, most of all in the magnets Fe and FeSn, at 1.7 and 2.6 times the measured."}, "notes": ["BoltzTraP2 interpolated the bands from 288 irreducible k-points. The sums over the Fermi surface are at 300 K, without spin–orbit coupling. The plasma frequency is Drude's, unscreened. All electrons are taken to have one mean free path λ, which isn't calculated. Correlations that make electrons heavier are left out."], "values": {"plasma_frequency_eV": 4.01, "rms_fermi_velocity_1e5_m_per_s": 4.16, "resistivity_times_mean_free_path_1e-16_ohm_m2": 13.8, "lowest_plasma_frequency_eV": 2.61, "highest_plasma_frequency_eV": 4.55, "resistivity_times_mean_free_path_along_best_axis_1e-16_ohm_m2": 10.9, "resistivity_times_mean_free_path_along_worst_axis_1e-16_ohm_m2": 29.3}, "structure": {"origin_choice": 2, "cell": {"a": 4.337, "c": 9.9}, "sites": [["La", "2c", 0.25, 0.25, 0.2368], ["Ni", "2a", 0.75, 0.25, 0], ["Pt", "2c", 0.25, 0.25, 0.6365], ["Al", "2b", 0.75, 0.25, 0.5], ["Al", "2c", 0.25, 0.25, 0.8923]], "relaxed_in": "r²SCAN", "starting_structure": "a calculated one from the Open Quantum Materials Database"}, "ground_state": {"method": "r²SCAN", "program": "dft", "energy_above_hull_meV_per_atom": 59, "magnetic_order": "none"}, "notes_on_the_results": {"notes": ["The plasma frequency is 4.55 eV in the ab plane and 2.61 along c, with a root mean square of 4.01. On their own k-mesh, these sums have 0.66 states per eV and atom at the Fermi level.", "The resistivity times λ is 10.9 × 10⁻¹⁶ Ω m² in the ab plane and 29.3 along c, with a harmonic mean of 13.8."]}, "run_times": {"this_property": ["r²SCAN single point with band energies (10 atoms, 256 k-points, bands at 50 k-points): 31 s on 4 vCPUs (Intel Xeon).", "r²SCAN single point with band energies, 4 runs (10 atoms, 256 k-points): from 8 s (bands at 126 k-points) to 15 s (bands at 288 k-points) on 16 vCPUs, summing to 43 s.", "BoltzTraP2, band interpolation and Boltzmann transport, 3 runs (10 atoms, 8 bands): from 3 s (50 irreducible k-points) to 6 s (288 irreducible k-points) on 4 vCPUs (Intel Xeon), summing to 14 s.", "Together these used 14 vCPU-minutes."]}}